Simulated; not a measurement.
{"formula": "Cr(SeO3)F", "space_group": "P-1", "property": "magnetic ground state among collinear orders", "method": {"name": "r²SCAN+U (U = 1 eV on Cr)", "program": "dft", "known_error": "On oxides and halides with a U in our tests, it told rightly whether a magnet has a net moment or is an antiferromagnet in 158 of 184, missed measured ordered moments by 0.3 μB on average, and gave an order to 10 of 11 that really have none. Its competing phases and elements may have used any of our builds. Put on one zero, their energies agreed within 0.13 meV per atom in nine of ten, but about one magnetic run in fifty ended in another state."}, "notes": ["The moments are spins alone, and a site's is that within a sphere whose radius is about 0.4 of its atom's shortest bond.", "In our tests on oxides, the gap in r²SCAN with a U missed measured ones by 0.5 eV on average, and was about as often too wide as too narrow."], "caution": "Some of these results are doubtful; see the notes after them.", "structure": {"cell": {"a": 3.886, "b": 6.267, "c": 6.313, "alpha": 101.98, "beta": 89.93, "gamma": 101.75}, "sites": [["Cr", "2i", 0.0721, 0.2163, 0.1795], ["Se", "2i", 0.205, 0.7778, 0.3295], ["O", "2i", 0.0389, 0.1181, 0.8541], ["O", "2i", 0.1214, 0.2691, 0.4952], ["O", "2i", 0.2135, 0.5297, 0.1779], ["F", "2i", 0.4273, 0.7944, 0.8167]], "relaxed_in": "r²SCAN+U (U = 1 eV on Cr)", "starting_structure": "a calculated one from the Open Quantum Materials Database"}, "values": {"magnetic_order": "antiferromagnetic", "kind_of_order_is_decided_in_this_method": true, "net_moment_μB_per_formula_unit": 0.0, "site_moments_μB": {"Cr": [2.4, -2.4]}, "list_of_orders": [{"order": "the ground state's order (spins opposed in none of the Cr–Cr pairs at 3.11 Å, all at 3.89 Å, all at 4.71 Å and all at 4.91 Å)", "energy_meV_per_magnetic_atom": -15.3}, {"order": "spins opposed in none of the Cr–Cr pairs at 3.11 Å, all at 3.89 Å, none at 4.71 Å and none at 4.91 Å", "energy_meV_per_magnetic_atom": -14.4}, {"order": "spins opposed in none of the Cr–Cr pairs at 3.11 Å, all at 3.89 Å, none at 4.71 Å and all at 4.91 Å", "energy_meV_per_magnetic_atom": -14.3}, {"order": "spins opposed in none of the Cr–Cr pairs at 3.11 Å, all at 3.89 Å, all at 4.71 Å and none at 4.91 Å", "energy_meV_per_magnetic_atom": -14.0}, {"order": "parallel spins", "energy_meV_per_magnetic_atom": 0}]}, "ground_state": {"method": "r²SCAN+U", "program": "dft", "energy_above_hull_meV_per_atom": 0}, "notes_on_the_results": {"notes": ["By their coarse meshes of k-points, the list's energies can be several meV off.", "Spins are parallel out to 3.10 Å, and opposed in all of the Cr–Cr pairs at 3.89 Å and in all at 4.72 Å. The spins form (110) layers 1.2 to 1.7 Å apart, two up and two down. The pairs that F bridges at over 140° are Cr–F–Cr at 3.89 Å (176°), all opposed.", "This is the lowest state found from 17 collinear starts. The list's distances and energies, per Cr, are from rougher runs with fewer k-points, on the structure relaxed from parallel spins. With the two compared states relaxed and with the full k-points, this state lies 15.9 meV per Cr below parallel spins. The list leaves out further states, from −13.0 up."]}}